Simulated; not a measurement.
{"formula": "La2RuPd3As4", "space_group": "P-4m2", "property": "plasma frequency and Fermi velocity", "method": {"name": "r²SCAN", "program": "The DFT code and BoltzTraP2 26.3.1", "known_error": "In our tests on 28 metals, its plasma frequencies missed the measured ones by 13% in the median and were mostly too high, most of all in the magnets Fe and FeSn, at 1.7 and 2.6 times the measured."}, "notes": ["BoltzTraP2 interpolated the bands from 2560 irreducible k-points. The sums over the Fermi surface are at 300 K, without spin–orbit coupling. The plasma frequency is Drude's, unscreened. All electrons are taken to have one mean free path λ, which isn't calculated. Correlations that make electrons heavier are left out.", "These are the figures of the magnetic order that is given, and can change much with that order.", "The remaining notes are on the crystal's structure and ground state.", "r²SCAN can give a metal moments that are too large, or that the real one lacks, and can choose the wrong order."], "caution": "The crystal's structure or ground state is in some doubt; see the notes after the results.", "structure": {"cell": {"a": 4.389, "c": 10.065}, "sites": [["La", "2g", 0, 0.5, 0.2522], ["Ru", "1a", 0, 0, 0], ["Pd", "1b", 0.5, 0.5, 0], ["Pd", "2g", 0, 0.5, 0.6231], ["As", "1c", 0.5, 0.5, 0.5], ["As", "1d", 0, 0, 0.5], ["As", "2g", 0, 0.5, 0.8709]], "relaxed_in": "r²SCAN", "starting_structure": "a calculated one from the Alexandria database"}, "values": {"plasma_frequency_eV": 2.72, "rms_fermi_velocity_1e5_m_per_s": 4.37, "resistivity_times_mean_free_path_1e-16_ohm_m2": 32.0, "lowest_plasma_frequency_eV": 2.32, "highest_plasma_frequency_eV": 2.9, "resistivity_times_mean_free_path_along_best_axis_1e-16_ohm_m2": 27.8, "resistivity_times_mean_free_path_along_worst_axis_1e-16_ohm_m2": 46.1}, "ground_state": {"method": "r²SCAN", "program": "dft", "energy_above_hull_meV_per_atom": 88, "magnetic_order": "antiferromagnetic"}, "notes_on_the_results": {"notes": ["The plasma frequency is 2.90 eV in the ab plane and 2.32 along c, with a root mean square of 2.72. On their own k-mesh, these sums have 0.29 states per eV and atom at the Fermi level.", "The resistivity times λ is 27.8 × 10⁻¹⁶ Ω m² in the ab plane and 46.1 along c, with a harmonic mean of 32.0.", "The remaining notes are on the crystal's structure and ground state.", "The ground state leaves out spin–orbit coupling, which is strong on Ru, and can change or remove the moments, and with them the order and any gap."]}, "run_times": {"this_property": ["r²SCAN single point with band energies, 18 runs (20 atoms, 256 k-points, spin-polarised): from 79 s (bands at 72 k-points) to 6.7 min (bands at 427 k-points) on 16 vCPUs (AMD EPYC), summing to 76 min.", "BoltzTraP2, band interpolation and Boltzmann transport, 6 runs (20 atoms, 16 bands): from 3 s (30 irreducible k-points) to 55 s (2,560 irreducible k-points) on 4 vCPUs (AMD EPYC), summing to 86 s.", "Together these used 20 vCPU-hours."]}}